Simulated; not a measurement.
{"formula": "LaCu4Ga8", "space_group": "I4/mmm", "property": "optical response and colour of a metal", "method": {"name": "r²SCAN", "program": "dft", "known_error": "In our tests on 21 metals, its reflectance near 633 nm missed the measured one by 4 percentage points in the median, but by 19 to 28 in copper, TiN and AuAl₂, and in an earlier test by 38 in VN."}, "notes": ["The spectrum is that of independent particles, without local fields or spin–orbit coupling. The free electrons' damping isn't calculated, but taken as 0.1 eV. The transitions between bands are smeared by 0.1 eV, and their lifetimes, which would smooth peaks and dips, are left out.", "A reflectance is a flat surface's at normal incidence, and the colour is that of its mirror reflection in daylight. They and ε are means over polarisations. The film is free-standing and has that mean ε, and the sunlight is AM1.5G. The sphere is far smaller than the wavelength, and a value for a range is a mean over photon energy.", "r²SCAN puts the filled d bands of Cu too high, so any transitions from them begin too low, in a true metal by some tenths of an eV. r²SCAN misplaces the f levels of La, so the transitions from or to them are unreliable.", "The lowest plasmon is taken as the first energy at which ε₁ rises through zero with an ε₂ under 2, or under 5 if that zero is sharp. The strongest peak of energy loss can lie far higher. Over 8 eV ε₁ often grazes zero, so the plasmon can be many eV wide, and another zero could have counted. Its energy hasn't been tested against measurement."], "structure": {"cell": {"a": 8.852, "c": 5.23}, "sites": [["La", "2a", 0, 0, 0], ["Cu", "8f", 0.25, 0.25, 0.25], ["Ga", "8i", 0.3492, 0, 0], ["Ga", "8j", 0.2774, 0.5, 0]], "relaxed_in": "r²SCAN", "starting_structure": "a calculated one, made by putting other elements into a structure from the Materials Project or the Crystallography Open Database and relaxing it with the learned potential PET-OMat"}, "values": {"unscreened_plasma_energy_of_free_electrons_eV": 5.38, "least_unscreened_plasma_energy_over_polarisations_eV": 5.27, "polarisation_of_plasmon_and_onset": "none, as they are those of the mean ε", "lowest_plasmon_eV": 14.25, "interband_onset_eV": null, "reflectance_percent": {"450 nm": 68, "550 nm": 73, "633 nm": 72, "650 nm": 72}, "permittivity_at_633_nm": {"ε1": -18, "ε2": 34}, "interband_ε2": {"0.5 eV": 102, "0.75 eV": 64, "1 eV": 61, "1.25 eV": 65, "1.5 eV": 48, "2 eV": 32, "3 eV": 16, "5 eV": 7.9}, "plasmonic_quality_−ε1/ε2_at_633_nm": 0.52, "colour_CIELAB": {"L*": 88, "a*": -2, "b*": 3, "C*": 3}, "sunlight_absorbed_by_an_opaque_piece_percent": 27, "daylight_through_a_10_nm_film_percent": 13, "width_of_hyperbolic_range_eV": 0.0, "absorption_of_a_small_sphere_in_water_um2_per_um3": {"400 to 700 nm": 10, "700 to 1350 nm": 2.5}, "mean_interband_ε2_from_800_to_2500_nm": 64}, "ground_state": {"method": "r²SCAN", "program": "dft", "energy_above_hull_meV_per_atom": 77, "magnetic_order": "none"}, "notes_on_the_results": {"notes": ["The free electrons' plasma energy is 5.38 eV (5.3 across c and 5.6 along c). With the transitions between bands, the lowest plasmon lies at 14.25 eV, where the mean ε₁ rises through zero and ε₂, with the free electrons' part, is 0.39.", "The mean ε₂ of the transitions between bands is already over 1 at 0.3 eV, the lowest energy that is looked at, so no onset is given. A clear window, in which it stays under 1 just above the plasmon, is looked for only where the plasmon lies under 5 eV.", "At 633 nm, depending on the polarisation, it reflects 71% across c and 74% along c, a contrast of 4 points by the unrounded values.", "The absorption of a small sphere of it in water has no strong, clear peak between 0.5 and 5 eV, but rises to 60 μm² per μm³ by 5 eV. The sphere's plasmon needs ε₁ near −3.5 and a small ε₂."]}, "run_times": {"this_property": ["r²SCAN single point with independent-particle optics (13 atoms, 320 k-points, 80-point k-mesh for the optics, 172 bands, k·p interpolation between the k-points): 1.7 min on 4 vCPUs (AMD EPYC)."]}}